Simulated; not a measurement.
{"series": "H₂S splitting across Si–N in amorphous films", "what_changes": "the film", "about": "These values are gathered from the members' own records, and the series may have further members that aren't given here. A pair of members is compared in the methods that have both. The methods disagree on it if two put it in opposite orders, each by more than any stated margin, and it's otherwise too close to tell if one is within that margin. Signs are counted likewise. A percentage is null where the mean size is within the margin. Agreement between methods doesn't show that they're right.", "quantities": [{"quantity": "the lowest top over the free gas, in eV", "methods_and_checks": ["Plane-wave PAW DFT in VASP 6.6.1, at Γ, in periodic amorphous cells with no surface, which a learned potential quenched or annealed and DFT relaxed. The learned potential PET-MAD searched the bonds, and r²SCAN+rVV10 repeated a few. The other methods are single points at its structures. A molecule H–Y splits across a bond M–X, to give M–Y and X–H. It reacts, with no second one to help it, and energies have no zero-point term. A top is a path's highest saddle, and its barrier counts from the lowest minimum found before it, inside the film. A lowest value is among the few bonds that DFT repeated, and a typical one is a mean over about three near the potential's median. Energies over the free gas include the strain of making room in a cell of fixed volume, which a surface would spare, and which can outweigh the bonds' own energies in a dense film or for a large molecule. At a metal, Y usually ends among several cations, of which M is only one and needn't be the nearest, so a film's different bonds can give much the same products. In a silicate X may have no second Si, so that the reaction there cuts no bridge between two Si. These reactions missed our thin check against measurements: the lowest energies of reaction were about 1.1 eV (530%) too low, the measured ones lay between our lowest and typical ones, and one of three orders was wrong. In small molecules all four functionals put such tops about 0.2 eV (15%) under CCSD(T)'s, so their agreement doesn't bound the error. A typical value is also unsure by about 0.2 eV (11 to 27%), from the choice of bonds. In films with a metal, a harder search moved values by up to 0.4 eV (about half their size), and a large molecule's typical ones by far more."], "members": [{"member": "amorphous SiOCN with 11% H", "note": "M and X stay bonded.", "r²SCAN+rVV10": 0.14, "r²SCAN": 0.47, "rev-vdW-DF2": 0.13, "PBE0-D3(BJ)": 0.06}, {"member": "amorphous Si₂N₂O", "note": "M and X stay bonded.", "r²SCAN+rVV10": 1.17, "r²SCAN": 1.63, "rev-vdW-DF2": 1.17, "PBE0-D3(BJ)": 1.01}, {"member": "amorphous Si₃N₄", "note": "Of the 7 bonds studied, the molecule splits at another bond first at 3.", "r²SCAN+rVV10": 3.3, "r²SCAN": 3.72, "rev-vdW-DF2": 3.32, "PBE0-D3(BJ)": 2.84}, {"member": "hydrogenated amorphous silicon carbonitride (SiCN:H) with 39% H", "note": "Of the 6 bonds studied, the molecule gives products that would hardly last at 1. M and X stay bonded. The path's stretches weren't all joined by saddles' own descents, so it may have a further hump.", "r²SCAN+rVV10": 0.13, "r²SCAN": 0.44, "rev-vdW-DF2": 0.11, "PBE0-D3(BJ)": 0.06}, {"member": "hydrogenated amorphous silicon nitride (SiN:H) with 20% H", "note": "With the gas taken from the path's start, the film relaxes to a form 0.13 eV over its first, so energies over the bare film may be too high by as much, and the barrier off by as much.", "r²SCAN+rVV10": 0.15, "r²SCAN": 0.55, "rev-vdW-DF2": 0.2, "PBE0-D3(BJ)": 0.01}], "agreement": {"margin": 0.1, "all methods": {"on_each_member's_sign": {"agree": 2, "disagree": 0, "too_close_to_tell": 3}, "on_each_pair's_order": {"agree": 7, "disagree": 0, "too_close_to_tell": 3}}, "r²SCAN against r²SCAN+rVV10": {"on_each_member's_sign": {"agree": 5, "disagree": 0}, "on_each_pair's_order": {"agree": 7, "disagree": 0, "too_close_to_tell": 3}, "mean_difference": 0.384, "mean_absolute_difference_as_percent_of_the_mean_size": 39.3, "mean_absolute_difference_in_changes_between_members_as_percent_of_their_mean_size": 5.3}, "rev-vdW-DF2 against r²SCAN+rVV10": {"on_each_member's_sign": {"agree": 5, "disagree": 0}, "on_each_pair's_order": {"agree": 7, "disagree": 0, "too_close_to_tell": 3}, "mean_difference": 0.008, "mean_absolute_difference_as_percent_of_the_mean_size": 2.0, "mean_absolute_difference_in_changes_between_members_as_percent_of_their_mean_size": 2.3}, "PBE0-D3(BJ) against r²SCAN+rVV10": {"on_each_member's_sign": {"agree": 2, "disagree": 0, "too_close_to_tell": 3}, "on_each_pair's_order": {"agree": 7, "disagree": 0, "too_close_to_tell": 3}, "mean_difference": -0.182, "mean_absolute_difference_as_percent_of_the_mean_size": 18.6, "mean_absolute_difference_in_changes_between_members_as_percent_of_their_mean_size": 11.7}}}, {"quantity": "the barrier at the bond with the lowest top, in eV", "methods_and_checks": ["Plane-wave PAW DFT in VASP 6.6.1, at Γ, in periodic amorphous cells with no surface, which a learned potential quenched or annealed and DFT relaxed. The learned potential PET-MAD searched the bonds, and r²SCAN+rVV10 repeated a few. The other methods are single points at its structures. A molecule H–Y splits across a bond M–X, to give M–Y and X–H. It reacts, with no second one to help it, and energies have no zero-point term. A top is a path's highest saddle, and its barrier counts from the lowest minimum found before it, inside the film. A lowest value is among the few bonds that DFT repeated, and a typical one is a mean over about three near the potential's median. Energies over the free gas include the strain of making room in a cell of fixed volume, which a surface would spare, and which can outweigh the bonds' own energies in a dense film or for a large molecule. At a metal, Y usually ends among several cations, of which M is only one and needn't be the nearest, so a film's different bonds can give much the same products. In a silicate X may have no second Si, so that the reaction there cuts no bridge between two Si. These reactions missed our thin check against measurements: the lowest energies of reaction were about 1.1 eV (530%) too low, the measured ones lay between our lowest and typical ones, and one of three orders was wrong. In small molecules all four functionals put such tops about 0.2 eV (15%) under CCSD(T)'s, so their agreement doesn't bound the error. A typical value is also unsure by about 0.2 eV (11 to 27%), from the choice of bonds. In films with a metal, a harder search moved values by up to 0.4 eV (about half their size), and a large molecule's typical ones by far more."], "members": [{"member": "amorphous SiOCN with 11% H", "note": "M and X stay bonded.", "r²SCAN+rVV10": 0.68, "r²SCAN": 0.69, "rev-vdW-DF2": 0.65, "PBE0-D3(BJ)": 0.65}, {"member": "amorphous Si₂N₂O", "note": "M and X stay bonded.", "r²SCAN+rVV10": 0.86, "r²SCAN": 0.87, "rev-vdW-DF2": 0.79, "PBE0-D3(BJ)": 0.89}, {"member": "amorphous Si₃N₄", "note": "Of the 7 bonds studied, the molecule splits at another bond first at 3. It counts from a minimum at which the reaction has already begun.", "r²SCAN+rVV10": 0.42, "r²SCAN": 0.41, "rev-vdW-DF2": 0.43, "PBE0-D3(BJ)": 0.44}, {"member": "hydrogenated amorphous silicon carbonitride (SiCN:H) with 39% H", "note": "Of the 6 bonds studied, the molecule gives products that would hardly last at 1. M and X stay bonded. The path's stretches weren't all joined by saddles' own descents, so it may have a further hump.", "r²SCAN+rVV10": 0.61, "r²SCAN": 0.65, "rev-vdW-DF2": 0.61, "PBE0-D3(BJ)": 0.59}, {"member": "hydrogenated amorphous silicon nitride (SiN:H) with 20% H", "note": "With the gas taken from the path's start, the film relaxes to a form 0.13 eV over its first, so energies over the bare film may be too high by as much, and the barrier off by as much.", "r²SCAN+rVV10": 0.18, "r²SCAN": 0.18, "rev-vdW-DF2": 0.16, "PBE0-D3(BJ)": 0.22}], "agreement": {"margin": 0.1, "all methods": {"on_each_member's_sign": {"agree": 5, "disagree": 0}, "on_each_pair's_order": {"agree": 9, "disagree": 0, "too_close_to_tell": 1}}, "r²SCAN against r²SCAN+rVV10": {"on_each_member's_sign": {"agree": 5, "disagree": 0}, "on_each_pair's_order": {"agree": 9, "disagree": 0, "too_close_to_tell": 1}, "mean_difference": 0.01, "mean_absolute_difference_as_percent_of_the_mean_size": 2.5, "mean_absolute_difference_in_changes_between_members_as_percent_of_their_mean_size": 6.8}, "rev-vdW-DF2 against r²SCAN+rVV10": {"on_each_member's_sign": {"agree": 5, "disagree": 0}, "on_each_pair's_order": {"agree": 9, "disagree": 0, "too_close_to_tell": 1}, "mean_difference": -0.022, "mean_absolute_difference_as_percent_of_the_mean_size": 4.7, "mean_absolute_difference_in_changes_between_members_as_percent_of_their_mean_size": 11.7}, "PBE0-D3(BJ) against r²SCAN+rVV10": {"on_each_member's_sign": {"agree": 5, "disagree": 0}, "on_each_pair's_order": {"agree": 9, "disagree": 0, "too_close_to_tell": 1}, "mean_difference": 0.008, "mean_absolute_difference_as_percent_of_the_mean_size": 5.1, "mean_absolute_difference_in_changes_between_members_as_percent_of_their_mean_size": 11.7}}}, {"quantity": "the lowest energy of reaction, in eV", "methods_and_checks": ["Plane-wave PAW DFT in VASP 6.6.1, at Γ, in periodic amorphous cells with no surface, which a learned potential quenched or annealed and DFT relaxed. The learned potential PET-MAD searched the bonds, and r²SCAN+rVV10 repeated a few. The other methods are single points at its structures. A molecule H–Y splits across a bond M–X, to give M–Y and X–H. It reacts, with no second one to help it, and energies have no zero-point term. A top is a path's highest saddle, and its barrier counts from the lowest minimum found before it, inside the film. A lowest value is among the few bonds that DFT repeated, and a typical one is a mean over about three near the potential's median. Energies over the free gas include the strain of making room in a cell of fixed volume, which a surface would spare, and which can outweigh the bonds' own energies in a dense film or for a large molecule. At a metal, Y usually ends among several cations, of which M is only one and needn't be the nearest, so a film's different bonds can give much the same products. In a silicate X may have no second Si, so that the reaction there cuts no bridge between two Si. These reactions missed our thin check against measurements: the lowest energies of reaction were about 1.1 eV (530%) too low, the measured ones lay between our lowest and typical ones, and one of three orders was wrong. In small molecules all four functionals put such tops about 0.2 eV (15%) under CCSD(T)'s, so their agreement doesn't bound the error. A typical value is also unsure by about 0.2 eV (11 to 27%), from the choice of bonds. In films with a metal, a harder search moved values by up to 0.4 eV (about half their size), and a large molecule's typical ones by far more."], "members": [{"member": "amorphous SiOCN with 11% H", "r²SCAN+rVV10": -0.75, "r²SCAN": -0.4, "rev-vdW-DF2": -0.58, "PBE0-D3(BJ)": -0.81}, {"member": "amorphous Si₂N₂O", "r²SCAN+rVV10": -0.77, "r²SCAN": -0.36, "rev-vdW-DF2": -0.54, "PBE0-D3(BJ)": -1.11}, {"member": "amorphous Si₃N₄", "note": "M and X stay bonded.", "r²SCAN+rVV10": 0.36, "r²SCAN": 0.82, "rev-vdW-DF2": 0.38, "PBE0-D3(BJ)": -0.11}, {"member": "hydrogenated amorphous silicon carbonitride (SiCN:H) with 39% H", "r²SCAN+rVV10": -1.25, "r²SCAN": -0.96, "rev-vdW-DF2": -1.05, "PBE0-D3(BJ)": -1.31}, {"member": "hydrogenated amorphous silicon nitride (SiN:H) with 20% H", "note": "With the gas taken from the path's start, the film relaxes to a form 0.13 eV over its first, so energies over the bare film may be too high by as much, and the barrier off by as much.", "r²SCAN+rVV10": -1.08, "r²SCAN": -0.71, "rev-vdW-DF2": -0.83, "PBE0-D3(BJ)": -1.36}], "agreement": {"margin": 0.1, "all methods": {"on_each_member's_sign": {"agree": 4, "disagree": 1}, "on_each_pair's_order": {"agree": 8, "disagree": 0, "too_close_to_tell": 2}}, "r²SCAN against r²SCAN+rVV10": {"on_each_member's_sign": {"agree": 5, "disagree": 0}, "on_each_pair's_order": {"agree": 9, "disagree": 0, "too_close_to_tell": 1}, "mean_difference": 0.376, "mean_absolute_difference_as_percent_of_the_mean_size": 44.7, "mean_absolute_difference_in_changes_between_members_as_percent_of_their_mean_size": 11.3}, "rev-vdW-DF2 against r²SCAN+rVV10": {"on_each_member's_sign": {"agree": 5, "disagree": 0}, "on_each_pair's_order": {"agree": 9, "disagree": 0, "too_close_to_tell": 1}, "mean_difference": 0.174, "mean_absolute_difference_as_percent_of_the_mean_size": 20.7, "mean_absolute_difference_in_changes_between_members_as_percent_of_their_mean_size": 14.6}, "PBE0-D3(BJ) against r²SCAN+rVV10": {"on_each_member's_sign": {"agree": 4, "disagree": 1}, "on_each_pair's_order": {"agree": 8, "disagree": 0, "too_close_to_tell": 2}, "mean_difference": -0.242, "mean_absolute_difference_as_percent_of_the_mean_size": 28.7, "mean_absolute_difference_in_changes_between_members_as_percent_of_their_mean_size": 31.0}}}, {"quantity": "a typical top over the free gas, in eV", "methods_and_checks": ["Plane-wave PAW DFT in VASP 6.6.1, at Γ, in periodic amorphous cells with no surface, which a learned potential quenched or annealed and DFT relaxed. The learned potential PET-MAD searched the bonds, and r²SCAN+rVV10 repeated a few. The other methods are single points at its structures. A molecule H–Y splits across a bond M–X, to give M–Y and X–H. It reacts, with no second one to help it, and energies have no zero-point term. A top is a path's highest saddle, and its barrier counts from the lowest minimum found before it, inside the film. A lowest value is among the few bonds that DFT repeated, and a typical one is a mean over about three near the potential's median. Energies over the free gas include the strain of making room in a cell of fixed volume, which a surface would spare, and which can outweigh the bonds' own energies in a dense film or for a large molecule. At a metal, Y usually ends among several cations, of which M is only one and needn't be the nearest, so a film's different bonds can give much the same products. In a silicate X may have no second Si, so that the reaction there cuts no bridge between two Si. These reactions missed our thin check against measurements: the lowest energies of reaction were about 1.1 eV (530%) too low, the measured ones lay between our lowest and typical ones, and one of three orders was wrong. In small molecules all four functionals put such tops about 0.2 eV (15%) under CCSD(T)'s, so their agreement doesn't bound the error. A typical value is also unsure by about 0.2 eV (11 to 27%), from the choice of bonds. In films with a metal, a harder search moved values by up to 0.4 eV (about half their size), and a large molecule's typical ones by far more."], "members": [{"member": "amorphous SiOCN with 11% H", "note": "It's over 3 bonds. M and X stay bonded at 1 of them.", "r²SCAN+rVV10": 2.13, "r²SCAN": 2.5, "rev-vdW-DF2": 2.09, "PBE0-D3(BJ)": 2.04}, {"member": "amorphous Si₂N₂O", "note": "It's over 3 bonds. The potential found a path of this reaction's own at only 13 of 24 random bonds. M and X stay bonded at 3 of them.", "r²SCAN+rVV10": 3.94, "r²SCAN": 4.37, "rev-vdW-DF2": 3.82, "PBE0-D3(BJ)": 3.64}, {"member": "amorphous Si₃N₄", "note": "It's over 3 bonds. The potential found a path of this reaction's own at only 6 of 24 random bonds. M and X stay bonded at 2 of them. A doubt at one of them: The path's stretches weren't all joined by saddles' own descents, so it may have a further hump.", "r²SCAN+rVV10": 4.72, "r²SCAN": 5.16, "rev-vdW-DF2": 4.58, "PBE0-D3(BJ)": 4.16}, {"member": "hydrogenated amorphous silicon carbonitride (SiCN:H) with 39% H", "note": "It's over 3 bonds. The potential found a path of this reaction's own at only 8 of 24 random bonds. M and X stay bonded at 1 of them. A doubt at one of them: With the gas taken from the path's start, the film relaxes to a form 0.56 eV over its first, so energies over the bare film may be too high by as much, and the barrier off by as much.", "r²SCAN+rVV10": 1.57, "r²SCAN": 1.9, "rev-vdW-DF2": 1.53, "PBE0-D3(BJ)": 1.45}, {"member": "hydrogenated amorphous silicon nitride (SiN:H) with 20% H", "note": "It's over 3 bonds. The potential found a path of this reaction's own at only 3 of 24 random bonds. M and X stay bonded at 1 of them. A doubt at one of them: With the gas taken from the path's start, the film relaxes to a form 0.13 eV over its first, so energies over the bare film may be too high by as much, and the barrier off by as much. A doubt at one of them: The path's stretches weren't all joined by saddles' own descents, so it may have a further hump.", "r²SCAN+rVV10": 2.79, "r²SCAN": 3.2, "rev-vdW-DF2": 2.71, "PBE0-D3(BJ)": 2.47}], "agreement": {"margin": 0.1, "all methods": {"on_each_member's_sign": {"agree": 5, "disagree": 0}, "on_each_pair's_order": {"agree": 10, "disagree": 0}}, "r²SCAN against r²SCAN+rVV10": {"on_each_member's_sign": {"agree": 5, "disagree": 0}, "on_each_pair's_order": {"agree": 10, "disagree": 0}, "mean_difference": 0.396, "mean_absolute_difference_as_percent_of_the_mean_size": 13.1, "mean_absolute_difference_in_changes_between_members_as_percent_of_their_mean_size": 3.5}, "rev-vdW-DF2 against r²SCAN+rVV10": {"on_each_member's_sign": {"agree": 5, "disagree": 0}, "on_each_pair's_order": {"agree": 10, "disagree": 0}, "mean_difference": -0.084, "mean_absolute_difference_as_percent_of_the_mean_size": 2.8, "mean_absolute_difference_in_changes_between_members_as_percent_of_their_mean_size": 3.5}, "PBE0-D3(BJ) against r²SCAN+rVV10": {"on_each_member's_sign": {"agree": 5, "disagree": 0}, "on_each_pair's_order": {"agree": 10, "disagree": 0}, "mean_difference": -0.278, "mean_absolute_difference_as_percent_of_the_mean_size": 9.2, "mean_absolute_difference_in_changes_between_members_as_percent_of_their_mean_size": 14.1}}}, {"quantity": "a typical barrier, in eV", "methods_and_checks": ["Plane-wave PAW DFT in VASP 6.6.1, at Γ, in periodic amorphous cells with no surface, which a learned potential quenched or annealed and DFT relaxed. The learned potential PET-MAD searched the bonds, and r²SCAN+rVV10 repeated a few. The other methods are single points at its structures. A molecule H–Y splits across a bond M–X, to give M–Y and X–H. It reacts, with no second one to help it, and energies have no zero-point term. A top is a path's highest saddle, and its barrier counts from the lowest minimum found before it, inside the film. A lowest value is among the few bonds that DFT repeated, and a typical one is a mean over about three near the potential's median. Energies over the free gas include the strain of making room in a cell of fixed volume, which a surface would spare, and which can outweigh the bonds' own energies in a dense film or for a large molecule. At a metal, Y usually ends among several cations, of which M is only one and needn't be the nearest, so a film's different bonds can give much the same products. In a silicate X may have no second Si, so that the reaction there cuts no bridge between two Si. These reactions missed our thin check against measurements: the lowest energies of reaction were about 1.1 eV (530%) too low, the measured ones lay between our lowest and typical ones, and one of three orders was wrong. In small molecules all four functionals put such tops about 0.2 eV (15%) under CCSD(T)'s, so their agreement doesn't bound the error. A typical value is also unsure by about 0.2 eV (11 to 27%), from the choice of bonds. In films with a metal, a harder search moved values by up to 0.4 eV (about half their size), and a large molecule's typical ones by far more."], "members": [{"member": "amorphous SiOCN with 11% H", "note": "It's over 3 bonds. M and X stay bonded at 1 of them.", "r²SCAN+rVV10": 2.61, "r²SCAN": 2.66, "rev-vdW-DF2": 2.54, "PBE0-D3(BJ)": 2.57}, {"member": "amorphous Si₂N₂O", "note": "It's over 3 bonds. The potential found a path of this reaction's own at only 13 of 24 random bonds. M and X stay bonded at 3 of them.", "r²SCAN": 2.97, "rev-vdW-DF2": 2.85, "PBE0-D3(BJ)": 2.89}, {"member": "amorphous Si₃N₄", "note": "It's over 3 bonds. The potential found a path of this reaction's own at only 6 of 24 random bonds. M and X stay bonded at 2 of them. A doubt at one of them: The path's stretches weren't all joined by saddles' own descents, so it may have a further hump.", "r²SCAN+rVV10": 1.02, "r²SCAN": 1.01, "rev-vdW-DF2": 1.07, "PBE0-D3(BJ)": 1.02}, {"member": "hydrogenated amorphous silicon carbonitride (SiCN:H) with 39% H", "note": "It's over 3 bonds. The potential found a path of this reaction's own at only 8 of 24 random bonds. M and X stay bonded at 1 of them. A doubt at one of them: With the gas taken from the path's start, the film relaxes to a form 0.56 eV over its first, so energies over the bare film may be too high by as much, and the barrier off by as much.", "r²SCAN+rVV10": 1.91, "r²SCAN": 1.93, "rev-vdW-DF2": 1.85, "PBE0-D3(BJ)": 1.87}, {"member": "hydrogenated amorphous silicon nitride (SiN:H) with 20% H", "note": "It's over 3 bonds. The potential found a path of this reaction's own at only 3 of 24 random bonds. M and X stay bonded at 1 of them. A doubt at one of them: With the gas taken from the path's start, the film relaxes to a form 0.13 eV over its first, so energies over the bare film may be too high by as much, and the barrier off by as much. A doubt at one of them: The path's stretches weren't all joined by saddles' own descents, so it may have a further hump.", "r²SCAN+rVV10": 2.09, "r²SCAN": 2.09, "rev-vdW-DF2": 1.97, "PBE0-D3(BJ)": 2.02}]}, {"quantity": "a typical energy of reaction, in eV", "methods_and_checks": ["Plane-wave PAW DFT in VASP 6.6.1, at Γ, in periodic amorphous cells with no surface, which a learned potential quenched or annealed and DFT relaxed. The learned potential PET-MAD searched the bonds, and r²SCAN+rVV10 repeated a few. The other methods are single points at its structures. A molecule H–Y splits across a bond M–X, to give M–Y and X–H. It reacts, with no second one to help it, and energies have no zero-point term. A top is a path's highest saddle, and its barrier counts from the lowest minimum found before it, inside the film. A lowest value is among the few bonds that DFT repeated, and a typical one is a mean over about three near the potential's median. Energies over the free gas include the strain of making room in a cell of fixed volume, which a surface would spare, and which can outweigh the bonds' own energies in a dense film or for a large molecule. At a metal, Y usually ends among several cations, of which M is only one and needn't be the nearest, so a film's different bonds can give much the same products. In a silicate X may have no second Si, so that the reaction there cuts no bridge between two Si. These reactions missed our thin check against measurements: the lowest energies of reaction were about 1.1 eV (530%) too low, the measured ones lay between our lowest and typical ones, and one of three orders was wrong. In small molecules all four functionals put such tops about 0.2 eV (15%) under CCSD(T)'s, so their agreement doesn't bound the error. A typical value is also unsure by about 0.2 eV (11 to 27%), from the choice of bonds. In films with a metal, a harder search moved values by up to 0.4 eV (about half their size), and a large molecule's typical ones by far more."], "members": [{"member": "amorphous SiOCN with 11% H", "note": "It's over 3 bonds. M and X stay bonded at 1 of them.", "r²SCAN+rVV10": 1.5, "r²SCAN": 1.86, "rev-vdW-DF2": 1.48, "PBE0-D3(BJ)": 1.34}, {"member": "amorphous Si₂N₂O", "note": "It's over 3 bonds. The potential found a path of this reaction's own at only 13 of 24 random bonds. M and X stay bonded at 3 of them.", "r²SCAN+rVV10": 2.69, "r²SCAN": 3.12, "rev-vdW-DF2": 2.62, "PBE0-D3(BJ)": 2.35}, {"member": "amorphous Si₃N₄", "note": "It's over 3 bonds. The potential found a path of this reaction's own at only 6 of 24 random bonds. M and X stay bonded at 2 of them.", "r²SCAN": 3.41, "rev-vdW-DF2": 2.93, "PBE0-D3(BJ)": 2.37}, {"member": "hydrogenated amorphous silicon carbonitride (SiCN:H) with 39% H", "note": "It's over 3 bonds. The potential found a path of this reaction's own at only 8 of 24 random bonds. M and X stay bonded at 1 of them. A doubt at one of them: With the gas taken from the path's start, the film relaxes to a form 0.56 eV over its first, so energies over the bare film may be too high by as much, and the barrier off by as much.", "r²SCAN+rVV10": 0.43, "r²SCAN": 0.75, "rev-vdW-DF2": 0.51, "PBE0-D3(BJ)": 0.29}, {"member": "hydrogenated amorphous silicon nitride (SiN:H) with 20% H", "note": "It's over 3 bonds. The potential found a path of this reaction's own at only 3 of 24 random bonds. M and X stay bonded at 1 of them. A doubt at one of them: With the gas taken from the path's start, the film relaxes to a form 0.13 eV over its first, so energies over the bare film may be too high by as much, and the barrier off by as much.", "r²SCAN+rVV10": 2.1, "r²SCAN": 2.5, "rev-vdW-DF2": 2.09, "PBE0-D3(BJ)": 1.72}]}]}